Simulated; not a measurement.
{"material": "amorphous ZrO₂", "defect": "interstitial K", "method": "These results are calculated by density functional theory, in the hybrid HSE06 unless a key names another functional. The film is modelled by 6 periodic cells, with no surface, which were chosen from 12 for a low energy and a wide gap. First the learned potential PET-MAD-S 1.6 quenched them from the melt at about 70 K/ps, with springs to keep hot anions from pairing. r²SCAN then aged each by keeping whichever of over 100 local disturbances lowered it, and r²SCAN+rVV10 relaxed it to zero stress. Plain r²SCAN then relaxed its atoms once more. Each site is a random hollow of a cell. The film only relaxes about the defect, and isn't melted or annealed with it, so an impurity that was there during growth may be bonded otherwise. The search can move the defect by a bond or more, and to another place at each charge. Our plane-wave PAW DFT code relaxed each charge at fixed volume and spin, first in r²SCAN (500 eV) from distorted starts and from the neighbouring charges' structures, and then in HSE06 (450 eV) from the best of those, at Γ. Spin–orbit coupling and zero-point motion are left out. Charged cells have Kumagai and Oba's correction, and vertical levels that of Gake et al., both in our own code, with the film's dielectric constants from perturbation theory in r²SCAN, at Γ in one to three of its cells.", "known_error": "In our tests, mostly on vacancies, H and main-group guests in oxides and nitrides, a site's thermodynamic level in HSE06 moved by 0.05 eV in VASP at the same structures (root mean square), by 0.2 in a cell four times as large, and by 0.2 with 60% more starts, which moved a mean of six sites by 0.1. Most hardly moved, and a few by 1 eV or more. Those starts moved HSE06's vertical levels by 0.4 eV, and formation energies in both HSE06 and r²SCAN by 0.2, apart from two sites in Si₃N₄. Where we compared them, HSE06's gaps of such cells lay from about 1.5 eV under measured ones (SiO₂ and AlN) to about 1 over (Nb₂O₅), so whether a level near an edge is in a real film's gap isn't settled.", "check_against_measurements": "In HSE06, eleven vertical levels in amorphous oxides were 0.9 eV from measured absorption, photoemission and detrapping energies (root mean square), which misses our bar of 0.6, though an absorption also has the attraction that these leave out. The error in a change was 1.2 eV, against 2.1 for predicting none. HSE06's thermodynamic levels in two silicate glasses failed against redox potentials in melts: under 80% of pairs were in order, and changes were worse than predicting none. A melt compensates each charge and these cells don't, and the errors follow the defect's charge, by about 1 eV for each unit.", "definitions": "A level is the Fermi level at which two relaxed charges are equal in energy, whatever barrier lies between them. A vertical level keeps the atoms of its first charge, and has no attraction between electron and hole. Each method's edges are its own highest filled and lowest empty levels of the same cell with nothing added. They can be tail states, and they and the film's own traps can lie on the miscoordinated atoms that a fast quench leaves. U is the level at which a charge gains an electron less that at which it loses one. It is given only at sites where every carrier is on or beside the defect, and the spin on the K changes in both steps with no bond between anions made or broken, so its mean needn't be the difference of the mean levels. A carrier counts as spread if under about half of it lies in a sphere of 15 atoms' volume. So small a cell can't hold a shallow, hydrogen-like state. A state with no unpaired electron is spin-restricted. Each method has its own state of each charge, which is the lowest that it found, except that one with a spread carrier has to be 0.7 eV lower to count, and one with a carrier trapped elsewhere 0.5 eV. Charges that weren't tried can be lower, as the film itself can trap further carriers. A bond is any contact within 0.45 Å of the covalent radii's sum that no third atom bridges at over 80°. Formation energies have the Fermi level at the method's own valence edge, and exchange atoms with bcc K. They leave out what the glass itself gained, where undoing the defect shows a gain. If the K held all the change, its formal valence would be the charge. An atom's spin or share is that in its Voronoi cell.", "charges_tried": ["+1", "0"], "site": "4 of 6", "place_angstrom": [0.25, 4.54, 9.39], "the_host_cells_atoms_by_number_of_bonds_in_r2scan": {"O": {"2": 1, "3": 39, "4": 31, "5": 1}, "Zr": {"5": 1, "6": 10, "7": 18, "8": 6, "9": 1}}, "structure_before_relaxing_made_from_the_r2scan_host": {"lattice_angstrom": [[11.041, -0.107, 0.122], [-0.105, 10.782, 0.028], [0.122, 0.026, 10.953]], "positions_angstrom": {"O1": [5.51, 8.08, 8.32], "O2": [8.86, 9.59, 6.84], "O3": [7.61, 2.28, 3.08], "O4": [1.16, 2.98, 8.62], "O5": [11.15, 0.5, 3.02], "O6": [10.38, 8.75, 3.16], "O7": [1.52, 3.02, 2.98], "O8": [6.47, 6.99, 5.69], "O9": [3.62, 4.67, 4.07], "O10": [1.68, 5.75, 6.64], "O11": [10.13, 2.62, 3.97], "O12": [0.01, 10.02, 5.31], "O13": [8.97, 2.96, 6.81], "O14": [3.44, 6.19, 1.74], "O15": [5.95, 10.81, 1.0], "O16": [10.96, 1.45, 0.61], "O17": [1.36, 7.7, 2.43], "O18": [6.65, 10.37, 7.87], "O19": [3.98, 9.47, 10.57], "O20": [6.3, 4.5, 7.44], "O21": [0.98, 7.93, 10.6], "O22": [0.72, 5.46, 1.34], "O23": [4.55, 5.43, 10.55], "O24": [4.47, 9.23, 6.11], "O25": [5.47, 8.26, 1.84], "O26": [9.02, 11.32, 9.09], "O27": [6.74, 1.75, 6.03], "O28": [7.2, 5.17, 1.77], "O29": [3.93, 6.95, 5.13], "O30": [5.68, 6.32, 3.46], "O31": [2.52, 0.99, 10.52], "O32": [7.64, -1.32, 10.39], "O33": [5.76, 2.84, 0.75], "O34": [9.82, 8.29, 8.94], "O35": [1.56, 7.88, 5.03], "O36": [2.75, 9.08, 8.3], "O37": [1.91, 10.08, 1.52], "O38": [4.08, 3.5, 6.29], "O39": [7.22, 4.72, 9.86], "O40": [0.88, 5.55, 4.19], "O41": [8.94, 8.22, 0.98], "O42": [7.56, 8.13, 3.37], "O43": [6.88, 9.59, 5.28], "O44": [6.84, 4.45, 4.73], "O45": [9.06, 0.79, 5.12], "O46": [0.67, 7.89, 7.31], "O47": [8.34, 10.53, 2.71], "O48": [5.5, -0.41, 3.36], "O49": [9.83, 6.15, 10.54], "O50": [5.21, 0.97, 9.47], "O51": [3.99, 3.34, 8.91], "O52": [4.86, 1.91, 4.15], "O53": [9.47, 3.35, 9.7], "O54": [9.57, 6.08, 2.7], "O55": [1.84, 5.56, 9.3], "O56": [7.26, 2.23, 8.6], "O57": [9.19, 7.46, 5.36], "O58": [6.47, 7.07, 10.67], "O59": [8.13, 1.59, 0.54], "O60": [2.18, 0.72, 4.27], "O61": [10.13, 5.5, 7.65], "O62": [3.83, 1.21, 1.72], "O63": [4.37, 0.84, 7.04], "O64": [9.39, 4.86, 4.84], "O65": [3.43, 8.74, 3.34], "O66": [2.5, 3.34, 0.59], "O67": [1.54, 2.87, 5.88], "O68": [10.7, 0.94, 7.19], "O69": [9.55, 3.51, 1.63], "O70": [7.68, 6.7, 8.24], "O71": [0.52, 10.59, 9.18], "O72": [4.08, 5.98, 7.49], "Zr73": [10.72, 9.62, 7.65], "Zr74": [2.8, 7.58, 6.77], "Zr75": [7.3, 9.25, 1.59], "Zr76": [3.0, 2.78, 4.47], "Zr77": [8.45, 4.33, 8.25], "Zr78": [0.15, 6.69, 9.0], "Zr79": [5.44, 2.51, 7.7], "Zr80": [7.26, 0.61, 10.04], "Zr81": [8.38, 7.53, 10.12], "Zr82": [1.66, 1.44, 1.62], "Zr83": [7.89, 3.7, 0.48], "Zr84": [10.78, 4.38, 3.03], "Zr85": [10.85, 1.71, 9.5], "Zr86": [5.32, 11.05, 5.41], "Zr87": [4.04, 9.83, 1.67], "Zr88": [5.87, 1.57, 2.38], "Zr89": [5.1, 5.24, 5.52], "Zr90": [5.41, 8.26, 4.19], "Zr91": [10.85, 6.29, 5.84], "Zr92": [1.23, 9.45, 3.61], "Zr93": [1.96, 9.71, 10.28], "Zr94": [7.88, 6.15, 3.91], "Zr95": [2.4, 4.1, 7.58], "Zr96": [9.0, 9.47, 4.52], "Zr97": [2.4, 5.25, 0.23], "Zr98": [5.48, 6.19, 1.32], "Zr99": [2.59, 6.54, 3.58], "Zr100": [8.26, 3.01, 4.91], "Zr101": [0.26, 1.38, 5.06], "Zr102": [9.49, 1.45, 2.2], "Zr103": [7.15, 8.35, 7.05], "Zr104": [4.1, 2.28, 10.67], "Zr105": [10.69, 7.28, 1.55], "Zr106": [8.44, 0.9, 7.16], "Zr107": [4.62, 9.93, 8.41], "Zr108": [5.67, 6.0, 8.92], "K109": [0.25, 4.54, 9.39]}}, "gap_in_hse06_ev": 4.98, "gap_in_r2scan_ev": 3.82, "levels": [{"charges": "+1/0", "above_valence_edge_in_hse06_ev": 4.16, "below_conduction_edge_in_hse06_ev": 0.82, "above_valence_edge_in_r2scan_ev": 3.33, "notes_on_hse06": ["Here a carrier lies mainly on the film's atoms beyond the defect's first neighbours at charge 0, in a trap that the film has anyway or that the defect made."]}], "states_in_hse06": [{"charge": "+1", "unpaired_electrons": 0, "lowest_of_the_charges_tried_at_fermi_levels": "below 4.16 eV", "formation_energy_in_r2scan_ev": -2.24, "correction_included_in_hse06_ev": 0.28, "bonds_of_the_added_K": "O at 2.34, O at 2.42, O at 2.46, O at 2.56, O at 2.59, O at 2.60, O at 2.61, O at 2.69 Å", "unpaired_electrons_tried_in_either_method": [0], "starts": {"HSE06": 2, "r²SCAN": 9}, "largest_force_ev_per_angstrom": 0.024, "relaxed_positions_of_atoms_that_moved_over_0.15_angstrom": {"O22": [0.85, 5.51, 1.5], "O53": [9.38, 3.22, 9.62], "Zr85": [10.85, 1.5, 9.35], "Zr94": [7.95, 6.2, 4.05], "Zr97": [2.57, 5.37, 0.3], "K109": [0.21, 4.07, 10.69]}}, {"charge": "0", "unpaired_electrons": 1, "carriers": "some trapped elsewhere in the film", "lowest_of_the_charges_tried_at_fermi_levels": "above 4.16 eV", "formation_energy_in_r2scan_ev": 1.09, "bonds_of_the_added_K": "O at 2.40, O at 2.40, O at 2.54, O at 2.56, O at 2.60, O at 2.62, O at 2.67, O at 2.73 Å", "atoms_with_most_spin": [{"atom": "Zr93", "spin": 0.35, "from_the_added_atom_angstrom": 5.4, "bonds": "O at 2.00, O at 2.05, O at 2.19, O at 2.21, O at 2.26, O at 2.28 Å"}, {"atom": "Zr107", "spin": 0.32, "from_the_added_atom_angstrom": 6.8, "bonds": "O at 2.06, O at 2.12, O at 2.19, O at 2.19, O at 2.25, O at 2.35, O at 2.38 Å"}], "other_minima": [{"uncorrected_energy_over_this_in_hse06_ev": 0.1, "unpaired_electrons": 1}, {"uncorrected_energy_over_this_in_hse06_ev": 0.31, "unpaired_electrons": 1}], "unpaired_electrons_tried_in_either_method": [1], "starts": {"HSE06": 3, "r²SCAN": 14}, "largest_force_ev_per_angstrom": 0.026, "relaxed_positions_of_atoms_that_moved_over_0.15_angstrom": {"O3": [7.56, 2.15, 3.14], "O14": [3.6, 6.35, 1.84], "O21": [1.33, 7.71, 10.63], "O22": [0.86, 5.53, 1.48], "O23": [4.72, 5.99, 10.51], "O25": [5.47, 8.32, 1.99], "O28": [6.85, 4.68, 1.77], "O30": [5.85, 6.33, 3.54], "O31": [2.36, 1.13, 10.63], "O33": [5.76, 2.63, 0.54], "O34": [10.06, 8.33, 9.02], "O36": [2.73, 8.85, 8.29], "O39": [7.29, 4.89, 9.85], "O41": [9.29, 8.53, 0.83], "O49": [10.03, 6.22, 10.56], "O58": [7.26, 7.17, 11.57], "O66": [2.82, 3.85, 0.43], "O70": [7.63, 6.95, 8.33], "O71": [0.61, 10.54, 9.06], "Zr75": [7.37, 9.12, 1.5], "Zr78": [0.31, 6.77, 8.97], "Zr81": [8.55, 7.58, 10.11], "Zr82": [1.58, 1.3, 1.73], "Zr83": [7.77, 3.61, 0.41], "Zr85": [10.87, 1.45, 9.4], "Zr94": [8.0, 6.25, 4.16], "Zr97": [2.57, 5.79, 0.21], "Zr98": [5.63, 6.2, 1.47], "Zr103": [6.95, 8.53, 7.1], "Zr107": [4.44, 9.98, 8.38], "Zr108": [5.71, 6.06, 8.76], "K109": [0.36, 3.99, 10.73]}}]}